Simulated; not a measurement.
{"formula": "HfGeO4", "space_group": "I4_1/a", "property": "relaxed structure and ground state", "method": {"name": "MS2", "program": "VASP 6.6.1", "in_general": "The crystal is relaxed with density functional theory in VASP, a plane-wave PAW code, using MS2, a meta-GGA functional, with spin. DFT starts from a learned potential's guess (PET-MAD or PET-OMat) where that lies near the starting structure, and from the starting structure too where the guess goes far. A few collinear magnetic orders are tried wherever a moment survives, and the relaxation keeps the starting symmetry unless such an order lowers it. All this is at 0 K, for perfectly ordered crystals, without zero-point energy, spin–orbit coupling, a Hubbard U or long-range dispersion forces. VASP gives the energies, forces and stresses, and our own optimiser moves the atoms and the cell, with the stress corrected for the finite cutoff. In our tests, runs on one structure settled in states up to 0.17 eV per atom apart, and volumes were up to 8% too small."}, "structure": {"origin_choice": 2, "cell": {"a": 4.847, "c": 10.479}, "sites": [["Hf", "4a", 0, 0.25, 0.125], ["Ge", "4b", 0, 0.25, 0.625], ["O", "16f", 0.1739, 0.0186, 0.2924]], "relaxed_in": "MS2", "starting_structure": "a measured one from the Crystallography Open Database", "before_relaxation": {"space_group": "I4_1/a", "origin_choice": 2, "cell": {"a": 4.862, "c": 10.497}, "sites": [["Hf", "4a", 0, 0.25, 0.125], ["Ge", "4b", 0, 0.25, 0.625], ["O", "16f", 0.1739, 0.0178, 0.2919]]}}, "values": {"volume_Å3_per_atom": 10.26, "density_g_per_cm3": 8.5, "formation_energy_eV_per_atom": -2.689, "band_gap_eV": 4.67, "least_direct_gap_eV": 4.76, "magnetic_order": "none"}, "measured": ["Measured at an unlisted temperature: a = 4.862 Å and c = 10.497 Å (Ennaciri et al., Journal of the Less Common Metals, 1986; COD 1001684). The relaxed volume is 0.8% smaller. In the measured cell, the relaxed fractional coordinates put every atom within 0.01 Å of its measured place."], "notes_on_the_results": {"notes": ["Relaxed HfGeO₄: space group I4_1/a, 12 atoms in the primitive cell, 10.26 Å³ per atom, 8.50 g/cm³", "Neighbours: Hf has 8 O (4 at 2.12 and 4 at 2.25 Å) [HfO₈ triangular dodecahedron]. Ge has 4 O at 1.78 Å [GeO₄ tetrahedron, angles 104 to 122°]. O has 1 Ge at 1.78 Å and 2 Hf at 2.12 and 2.25 Å. The shortest Hf–Ge distance is 3.43 Å, Hf–Hf 3.57 Å and Ge–Ge 3.57 Å.", "Formation energy: −2.689 eV per atom, from hcp Hf (space group P6_3/mmc), Ge (space group Fd-3m) and O₂ molecules.", "Magnetism: no moments survive from a start with parallel spins.", "Band gap (MS2): 4.67 eV, indirect, from Γ to a point near k = (0.58, 0.14, 0). The least direct gap is 4.76 eV, at Γ. Here k is in the reciprocal axes of the conventional cell."]}, "run_times": {"this_calculation": ["VASP, MS2 single point, 2 runs (12 atoms): 3.6 min (144 k-points) and 4.5 min (36 k-points, spin-polarised, light settings) on 4 vCPUs.", "The learned potential PET-OMat, finite-difference Hessian to precondition DFT's relaxation (12 atoms): 8 s on 4 vCPUs (AMD EPYC).", "VASP, MS2 relaxation (12 atoms, 36 k-points, 3 steps): 6.3 min on 16 vCPUs (AMD EPYC).", "VASP, MS2 single point with band energies (12 atoms, 75 k-points, bands at 114 k-points): 21 min on 16 vCPUs (AMD EPYC).", "Together these used 7.9 vCPU-hours."]}}